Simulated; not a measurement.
{"formula": "Li2PdAuCd4", "space_group": "P4/mmm", "property": "orbital make-up of the electronic states", "method": {"name": "r²SCAN, with Löwdin's projections of the states", "program": "our DFT code", "known_error": "In our tests on 61 crystals, our DFT code and VASP agreed within 0.05 eV on a centre and 1 point on a share nine times in ten, but another choice of orbitals often changes a share by 10 to 60% of itself, and typically moves a centre by 0.1 eV, or by 0.3 for an early metal's d and 0.7 for a metal's p."}, "notes": ["Our DFT code projects the states on free atoms' orbitals, made orthogonal by Löwdin's method, and our own script averages over energy, so counts and shares are approximate.", "A shell's centre is the mean energy of the middle 80% of its filled states, over all its element's atoms, and its marks are the means around their 10% and 90% points. Its count includes its share of the bonds, so a formally empty shell has one too.", "In our tests against measurement (in arXiv:1505.05245 and arXiv:2007.11150), r²SCAN put the d states of Zn and Cd 1.6 to 3.2 eV too high.", "Energies are from the Fermi level, and states are counted down to −12 eV, or −17 for Cd 4d. A shell may have gaps between its marks, so its centre is a mean and needn't be a level. Weight in a distant band can pull a mark far out, and the centre too.", "Densities of states are of both spins, and are converged to about 5%, except beside narrow peaks and in dips. Those at the Fermi level are averaged over about 0.1 eV, so beside a steep edge they take in its tail.", "These states are calculated without spin–orbit coupling, which would split Au 5d."], "caution": "Some of these results are doubtful; see the notes after them.", "values": {"filled_shells": {"Pd 4d": {"electrons_per_atom": 9.6, "centre_eV": -2.9, "lower_mark_eV": -4.0, "upper_mark_eV": -2.1}, "Au 5d": {"electrons_per_atom": 9.8, "centre_eV": -4.78, "lower_mark_eV": -5.7, "upper_mark_eV": -3.9}, "Cd 4d": {"electrons_per_atom": 10.0, "centre_eV": -9.16, "lower_mark_eV": -9.5, "upper_mark_eV": -8.8}}, "states_at_the_fermi_level_per_eV_per_atom": 0.28, "mean_states_per_eV_per_atom_in_ranges_from_the_fermi_level": {"−1.5 to 0 eV": 0.29, "−0.3 to 0 eV": 0.3, "0 to 0.3 eV": 0.27, "0 to 1.5 eV": 0.24}, "shares_at_the_fermi_level_percent": {"Pd 4d": 7, "Au 5d": 2, "Cd 4d": 1, "the rest": 90}, "states_at_the_fermi_level_per_eV_per_atom_of_its_element": {"Pd 4d": 0.15, "Au 5d": 0.049, "Cd 4d": 0.005}}, "structure": {"cell": {"a": 4.54, "c": 6.821}, "sites": [["Li", "1a", 0, 0, 0], ["Li", "1d", 0.5, 0.5, 0.5], ["Pd", "1b", 0, 0, 0.5], ["Au", "1c", 0.5, 0.5, 0], ["Cd", "4i", 0, 0.5, 0.258]], "relaxed_in": "r²SCAN", "starting_structure": "a calculated one from the Alexandria database"}, "ground_state": {"method": "r²SCAN", "program": "our DFT code", "energy_above_hull_meV_per_atom": 0, "magnetic_order": "none"}, "notes_on_the_results": {"notes": ["Within 1.5 eV of the Fermi level the density of states, per eV and atom and averaged over about 0.1 eV, is highest (0.35) at −0.75 eV. Within 1.5 eV of the Fermi level it is lowest (0.20) at the upper end of that range.", "The rest of the states lies in shells that aren't named, such as most elements' outer s, or in no orbital, as between the atoms. At the Fermi level it is so large that the named shells are a poor description. Most metals' empty p shells aren't projected on, so their neighbours' counts and shares take in part of that weight."]}, "run_times": {"this_property": ["Our DFT code, r²SCAN single point with density of states (8 atoms, 320 k-points, 2,250-point k-mesh for the density of states): 7 s on 16 vCPUs (AMD EPYC)."]}}